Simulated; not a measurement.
{"formula": "ScMgIr2", "space_group": "Fm-3m", "property": "Mössbauer parameters", "of": {"nucleus": "193Ir"}, "method": {"name": "r²SCAN", "program": "dft", "known_error": "In our tests its isomer shifts missed 7 measured ones by 0.12 mm/s on average, of a range of 2.5, but none was in an alloy."}, "notes": ["The parameters are for atoms at rest. They are calculated with harder PAW data than usual. Velocities are for the γ ray of 73 keV.", "The isomer shift is against Ir metal, from the density at the nucleus by a straight line that is fitted to the measured shifts of 7 sites. So few sites make the known error itself unsure, and five of them are complex ions, which we calculated in salts of our own choice.", "The values leave out spin–orbit coupling."], "structure": {"cell": {"a": 6.304}, "sites": [["Sc", "4a", 0, 0, 0], ["Mg", "4b", 0.5, 0.5, 0.5], ["Ir", "8c", 0.25, 0.25, 0.25]], "relaxed_in": "r²SCAN", "starting_structure": "a calculated one from the Open Quantum Materials Database"}, "values": {"sites": {"Ir": {"isomer_shift_mm_per_s": 0.45, "quadrupole_splitting_mm_per_s": 0}}}, "ground_state": {"method": "r²SCAN", "program": "dft", "energy_above_hull_meV_per_atom": 10, "magnetic_order": "none"}, "notes_on_the_results": {"notes": ["By Löwdin's projections, Ir's d orbitals hold 8.35 electrons. These counts move charge from anions to cations, so they compare only between sites with like neighbours, and to about 0.03 electron."]}, "run_times": {"this_property": ["r²SCAN single point with electric field gradients, 2 runs (4 atoms, 800 eV cutoff): 23 s (18×18×18 k-mesh) and 52 s (25×25×25 k-mesh) on 4 vCPUs (AMD EPYC).", "r²SCAN single point (4 atoms, 15×15×15 k-mesh): 9 s on 4 vCPUs (AMD EPYC).", "Together these used 5.6 vCPU-minutes."]}}